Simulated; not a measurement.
{"formula": "Ca2CuZn2P3", "space_group": "P6_3/mmc", "property": "point defect", "of": {"defect": "Al on Zn's site"}, "method": {"name": "r²SCAN supercell at one k-point, searched from several starting structures in PBEsol, corrected for its size, and set against HSE06's band edges", "program": "VASP 6.6.1, with our DFT code for the band edges and the permittivity, and pydefect 0.10.1 for the correction", "known_error": "Twenty donors' levels were 0.15 eV from measured ones on average, but the seven deeper than 0.1 eV were 0.4 off and the worst 1.4; formation energies were 0.5 eV off for Schottky and Frenkel pairs, nearly all in halides, and a like calculation of neutral oxygen vacancies was 0.8 eV off."}, "notes": ["Charges from +1 to −1 were calculated, in a supercell of 112 atoms whose images lie 10.6 Å apart. There, at one mean-value k-point, away from Γ, VASP relaxed ten defect structures with PBEsol, and then, with r²SCAN, the best at each charge that the defect held. A relaxation stops, often at its first step in the second functional, once it is predicted to gain under 4 meV more in the first or 8 meV in the second, and that gain is counted. One that runs out of steps may have up to 50 meV left. The size correction (after Kumagai and Oba) uses a static permittivity of 16 to 20 by axis.", "Only the nearest neighbours are listed, so longer bonds may be left out."], "caution": "Some of these results are doubtful; see the notes after them.", "values": {"host_band_gap_eV": 0.88, "stable_charges": [1, 0], "transition_levels": [{"charges": "+1/0", "above_valence_band_eV": 0.86, "below_conduction_band_eV": 0.02, "kind": "shallow donor"}], "formation_energy_with_fermi_level_at_valence_band_top_eV": {"+1": 0.13, "0": 0.99}, "formation_energy_with_fermi_level_in_mid_gap_eV": 0.58, "growth_for_these_energies": {"favours_the_defect": "most", "chemical_potentials_from_elements_at_0_K_eV": {"Al": -0.55, "Zn": -0.2}, "in_equilibrium_with": ["solid Ca₃Cu₂Zn₂P₄ from the Materials Project", "solid Cu₉Al₄ from the Materials Project", "solid AlP from the Materials Project", "solid Ca₃Al₂P₄ from the Materials Project"]}}, "structure": {"cell": {"a": 4.015, "c": 21.465}, "sites": [["Ca", "4e", 0, 0, 0.1586], ["Cu", "2c", "1/3", "2/3", 0.25], ["Zn", "4f", "1/3", "2/3", 0.5424], ["P", "2d", "1/3", "2/3", 0.75], ["P", "4f", "1/3", "2/3", 0.0749]], "relaxed_in": "r²SCAN", "starting_structure": "a measured one from the Crystallography Open Database"}, "ground_state": {"method": "r²SCAN", "program": "our DFT code", "energy_above_hull_meV_per_atom": 0, "magnetic_order": "none"}, "notes_on_the_results": {"notes": ["Aligned by the mean electrostatic potential, HSE06's valence-band top lies 0.30 eV below r²SCAN's, and its conduction-band bottom 0.14 eV above r²SCAN's, whose gap is 0.44 eV with the supercell's settings. Unless it is said below, a deep level stays put while those edges move, so its depth changes by that edge's shift.", "The level (+1/0) is shallow: no deeper state of its electron was found by a search that began in PBEsol, and a hydrogen-like model with a calculated band mass of 0.5 free-electron masses binds it by roughly 0.022 eV.", "At a charge of +1, it has 4 P at 2.38 Å and 3 Zn at 2.96 to 2.99 Å, where Zn had 4 P at 2.42 to 2.52 Å and 3 Zn at 2.95 Å.", "At a charge of −1 the extra electrons spread widely from each of the search's usual starting structures that settled in PBEsol, whose conduction band lies too low. So four distorted starting structures were relaxed again at a k-point where that band lies 0.15 eV higher. None gave a settled structure with those electrons localised in the gap. A DX centre isn't ruled out.", "The remaining notes are on the crystal's structure and ground state.", "In r²SCAN, a gap as narrow as this crystal's is often half the real one, or less."]}, "run_times": {"this_property": ["Our DFT code, r²SCAN single point (16 atoms, 72 k-points): 12 s on 4 vCPUs (AMD EPYC).", "Our DFT code, HSE06 single point with band energies (16 atoms, 98 k-points, bands at 1 k-point): 2.2 min on 16 vCPUs (AMD EPYC).", "Our DFT code, r²SCAN single point with band energies (16 atoms, 98 k-points, bands at 4 k-points): 12 s on 4 vCPUs (AMD EPYC).", "Our DFT code, r²SCAN DFPT Γ-point phonons, permittivity and Born charges with their ground state (16 atoms, 162 k-points, further k-points of its own for the field's response): 1.8 min on 16 vCPUs (AMD EPYC).", "pydefect, finite-size charge corrections, 9 runs: 2 to 4 s each on 4 vCPUs, summing to 24 s.", "Its runs, timed or not, include those on the perfect crystal, and any on an element, but not those behind its hull of competing phases."]}}